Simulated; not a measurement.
{"formula": "TiPdAu4", "space_group": "P2_1/m", "property": "electric field gradients and quadrupole couplings", "method": {"name": "r²SCAN", "program": "our DFT code", "known_error": "These runs use our DFT code's usual PAW data, as the ground state did."}, "notes": ["The gradients are for atoms at rest. Vzz is the tensor's principal value of largest size. A coupling is the size of eQVzz/h, for the isotope's tabulated quadrupole moment Q (Stone, IAEA, INDC(NDS)-0833, 2021). A site's number counts its element's sites in the structure's order.", "Spin–orbit coupling is left out, which can move the gradients at and beside Au. In our tests it moved some heavy elements' by next to nothing, and Bi's in Bi₂Se₃ by over half.", "The gradients are those of the magnetic state, whose order, uneven filling of the orbitals or slight distortion can give a site a gradient or an asymmetry that the structure's symmetry forbids. Where it makes a site's atoms differ, the largest is given. An NQR line leaves out the hyperfine field of that order, which would split it.", "The remaining notes are on the crystal's structure and ground state.", "r²SCAN can give a metal moments that are too large, or that the real one lacks, and can choose the wrong order."], "caution": "Some of these results are doubtful; see the notes after them.", "values": {"sites": {"Ti": {"Vzz_1e21_V_per_m2": 2.74, "asymmetry": 0.22, "isotope": "49Ti", "quadrupole_coupling_size_MHz": 16.4, "highest_NQR_line_MHz": 3.49}, "Pd": {"Vzz_1e21_V_per_m2": 9.15, "asymmetry": 0.13, "isotope": "105Pd", "quadrupole_coupling_size_MHz": 146, "highest_NQR_line_MHz": 43.6}, "Au1": {"Vzz_1e21_V_per_m2": 9.51, "asymmetry": 0.34, "Vzz_axis": "at 15° to its shortest bond (to Ti)", "isotope": "197Au", "quadrupole_coupling_size_MHz": 126, "highest_NQR_line_MHz": 64.1}, "Au2": {"Vzz_1e21_V_per_m2": 5.91, "asymmetry": 0.54, "Vzz_axis": "along its bonds to Au and Ti", "isotope": "197Au", "quadrupole_coupling_size_MHz": 78.2, "highest_NQR_line_MHz": 40.9}, "Au3": {"Vzz_1e21_V_per_m2": -4.2, "asymmetry": 0.87, "Vzz_axis": "at 30° to its shortest bond (to Au)", "isotope": "197Au", "quadrupole_coupling_size_MHz": 55.6, "highest_NQR_line_MHz": 31.1}}}, "structure": {"cell": {"a": 4.96, "b": 5.843, "c": 6.924, "beta": 90.71}, "sites": [["Ti", "2e", 0.1609, 0.25, 0.6697], ["Pd", "2a", 0, 0, 0], ["Au", "2e", 0.4844, 0.25, 0.9925], ["Au", "2e", 0.8412, 0.25, 0.3283], ["Au", "4f", 0.3282, 0.5032, 0.3364]], "relaxed_in": "r²SCAN", "starting_structure": "a calculated one from the Alexandria database"}, "ground_state": {"method": "r²SCAN", "program": "our DFT code", "energy_above_hull_meV_per_atom": 73, "magnetic_order": "antiferromagnetic"}, "notes_on_the_results": {"notes": ["By Löwdin's projections in our DFT code, Au1's d orbitals hold 9.72 electrons, and dxy + dx²−y² − (dxz + dyz)/2 − dz² is +0.06, with z along the axis of Vzz; Au2's d orbitals hold 9.68 electrons, and dxy + dx²−y² − (dxz + dyz)/2 − dz² is −0.01, with z along the axis of Vzz; Au3's d orbitals hold 9.67 electrons, and dxy + dx²−y² − (dxz + dyz)/2 − dz² is −0.01, with z along the axis of Vzz. These counts move charge from anions to cations, so they compare only between sites with like neighbours, and to about 0.03 electron. A positive imbalance makes Vzz more positive, but uneven p orbitals, which aren't counted, often outweigh it.", "The gradient at Pd is what is left of large parts that cancel. In our repeats of gradients over 0.3 × 10²¹ V/m² that passed our other checks, our DFT code's and VASP's sizes differed by over a quarter at 3 of 36 sites of Pd.", "The gradient at Au1, Au2 and Au3 is less sure than the known error says. Those of linear gold(I) were 11 to 38% too small, and those of square-planar gold(III) up to 1.9 mm/s off, most of all where the measured one is near zero.", "At Ti and Pd, a coarser mesh of k-points may change the gradient by up to a quarter, or by 0.04 × 10²¹ V/m² where it is small.", "Where the asymmetry is near 1, Vzz's sign and axis say little."]}, "run_times": {"this_property": ["Our DFT code, r²SCAN single point with electric field gradients (12 atoms, 936 k-points, spin-polarised): 5.4 min on 16 vCPUs (Intel Xeon).", "Our DFT code, r²SCAN single point with electric field gradients on a coarser k-mesh as a check (12 atoms, 420 k-points, spin-polarised): 3.8 min on 16 vCPUs (Intel Xeon).", "Our DFT code, r²SCAN single point (12 atoms, 420 k-points, spin-polarised): 3.7 min on 16 vCPUs (Intel Xeon).", "Together these used 3.5 vCPU-hours."]}}